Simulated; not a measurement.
{"formula": "La2Au2SnGe", "space_group": "P3m1", "property": "plasma frequency and Fermi velocity", "method": {"name": "r²SCAN", "program": "The DFT code and BoltzTraP2 26.3.1", "known_error": "In our tests on 28 metals, its plasma frequencies missed the measured ones by 13% in the median and were mostly too high, most of all in the magnets Fe and FeSn, at 1.7 and 2.6 times the measured."}, "notes": ["BoltzTraP2 interpolated the bands from 3203 irreducible k-points. The sums over the Fermi surface are at 300 K, without spin–orbit coupling. The plasma frequency is Drude's, unscreened. All electrons are taken to have one mean free path λ, which isn't calculated. Correlations that make electrons heavier are left out."], "caution": "Some of these results are doubtful; see the notes after them.", "values": {"plasma_frequency_eV": 1.13, "rms_fermi_velocity_1e5_m_per_s": 2.74, "resistivity_times_mean_free_path_1e-16_ohm_m2": 145, "lowest_plasma_frequency_eV": 0.7, "highest_plasma_frequency_eV": 1.3, "resistivity_times_mean_free_path_along_best_axis_1e-16_ohm_m2": 117, "resistivity_times_mean_free_path_along_worst_axis_1e-16_ohm_m2": 278}, "structure": {"cell": {"a": 4.627, "c": 8.184}, "sites": [["La", "1a", 0, 0, 0], ["La", "1a", 0, 0, 0.4834], ["Au", "1b", "1/3", "2/3", 0.224], ["Au", "1c", "2/3", "1/3", 0.713], ["Sn", "1b", "1/3", "2/3", 0.7649], ["Ge", "1c", "2/3", "1/3", 0.2677]], "relaxed_in": "r²SCAN", "starting_structure": "a calculated one from the Open Quantum Materials Database"}, "ground_state": {"method": "r²SCAN", "program": "dft", "energy_above_hull_meV_per_atom": 22, "magnetic_order": "none"}, "notes_on_the_results": {"notes": ["The plasma frequency is 1.30 eV in the ab plane and 0.70 along c, with a root mean square of 1.13. On their own k-mesh, these sums have 0.17 states per eV and atom at the Fermi level.", "The resistivity times λ is 117 × 10⁻¹⁶ Ω m² in the ab plane and 278 along c, with a harmonic mean of 145.", "In this method it has few carriers, whose number rests on a slight overlap of the bands, so these figures are only rough.", "The remaining notes are on the crystal's structure and ground state.", "Spin–orbit coupling takes the ground state's density of states at the Fermi level from 0.16 to 0.09 per eV per atom."]}, "run_times": {"this_property": ["r²SCAN single point with band energies, 2 runs (6 atoms, 375 k-points): 19 s (bands at 69 k-points) and 31 s (bands at 161 k-points) on 4 vCPUs (AMD EPYC).", "r²SCAN single point with band energies, 8 runs (6 atoms, 375 k-points): from 15 s (bands at 429 k-points) to 37 s (bands at 1,602 k-points) on 16 vCPUs (AMD EPYC), summing to 3.1 min.", "BoltzTraP2, band interpolation and Boltzmann transport, 4 runs (6 atoms, 5 bands): from 3 s (69 irreducible k-points) to 8 s (1,121 irreducible k-points) on 4 vCPUs (AMD EPYC), summing to 17 s.", "BoltzTraP2, band interpolation and Boltzmann transport (6 atoms, 5 bands, 3,203 irreducible k-points): 42 s on 32 vCPUs (AMD EPYC).", "Together these used 77 vCPU-minutes."]}}